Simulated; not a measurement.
{"formula": "(NH4)2Si(NH3)S3·2NH3", "space_group": "P-1", "property": "spin–orbit splittings at the band edges", "method": {"name": "r²SCAN with spin–orbit coupling", "program": "dft", "known_error": "In our tests on 11 semiconductors with no atom heavier than tellurium, r²SCAN's split-off energies were typically 5% under the measured ones (in Carrier and Wei, arXiv:cond-mat/0403409), while its gaps are usually too narrow, and its spin splittings have had only one test against measurement (Sakano et al., arXiv:1205.3005)."}, "notes": ["The bands, and so the gap, were made self-consistent with spin–orbit coupling, with no atom moved.", "The crystal has an inversion, which with time reversal keeps every level twofold, so no band's spins are split.", "Coordinates of k are in the reciprocal axes of the conventional cell.", "The remaining notes are on the crystal's structure and ground state.", "In a crystal of molecules, the gap in r²SCAN+rVV10 was typically 35 to 45% narrower than by G₀W₀ in our tests."], "values": {"r²SCAN_gap_without_the_coupling_eV": 4.0, "r²SCAN_gap_with_the_coupling_eV": 4.0, "valence_top_at": "zone-boundary point k = (0.5, 0, 0)", "conduction_bottom_at": "Γ", "valence_spin_splitting_meV": 0, "valence_spin_splitting_coefficient_α_eV_Å": 0, "conduction_spin_splitting_meV": 0, "conduction_spin_splitting_coefficient_α_eV_Å": 0}, "structure": {"cell": {"a": 6.245, "b": 6.503, "c": 12.783, "alpha": 97.37, "beta": 90.96, "gamma": 93.97}, "sites": [["Si", "2i", 0.1155, 0.1797, 0.1955], ["N", "2i", 0.1575, 0.6567, 0.445], ["N", "2i", 0.233, 0.39, 0.8935], ["N", "2i", 0.2694, 0.9729, 0.12], ["N", "2i", 0.3416, 0.1487, 0.6224], ["N", "2i", 0.37, 0.5935, 0.6334], ["H", "2i", 0.0167, 0.6955, 0.4784], ["H", "2i", 0.0951, 0.4518, 0.8689], ["H", "2i", 0.1939, 0.7657, 0.3963], ["H", "2i", 0.1308, 0.5171, 0.3988], ["H", "2i", 0.226, 0.2304, 0.8691], ["H", "2i", 0.2354, 0.9504, 0.0392], ["H", "2i", 0.2395, 0.8321, 0.1473], ["H", "2i", 0.2063, 0.072, 0.6461], ["H", "2i", 0.2397, 0.4127, 0.9759], ["H", "2i", 0.2989, 0.6239, 0.5614], ["H", "2i", 0.2932, 0.6697, 0.6958], ["H", "2i", 0.341, 0.1137, 0.5424], ["H", "2i", 0.3624, 0.4321, 0.6371], ["H", "2i", 0.368, 0.4639, 0.866], ["H", "2i", 0.4312, 0.0127, 0.1314], ["H", "2i", 0.4723, 0.3448, 0.3614], ["H", "2i", 0.4694, 0.0805, 0.6502], ["S", "2i", 0.1668, 0.1299, 0.3499], ["S", "2i", 0.2015, 0.8868, 0.8614], ["S", "2i", 0.2555, 0.4581, 0.1523]], "relaxed_in": "r²SCAN+rVV10", "starting_structure": "a measured one from the Crystallography Open Database"}, "ground_state": {"method": "r²SCAN+rVV10", "program": "dft", "energy_above_hull_meV_per_atom": 0, "magnetic_order": "none"}, "notes_on_the_results": {"notes": ["Without the coupling, neither edge is a threefold level that lies clear of the other bands, so no split-off energy is given."]}, "run_times": {"this_property": ["r²SCAN single point, 2 runs (52 atoms): 7 s (24 k-points) and 16 s (90 k-points) on 16 vCPUs (AMD EPYC).", "r²SCAN single point with band energies, 3 runs (52 atoms, 24 k-points): from 8 s (bands at 29 k-points) to 21 s (bands at 83 k-points) on 16 vCPUs (AMD EPYC), summing to 39 s.", "r²SCAN+SOC single point with band energies (52 atoms, 24 k-points, with a search for the band edges over many further k-points): 20 s on 16 vCPUs (AMD EPYC).", "Together these used 22 vCPU-minutes."]}}